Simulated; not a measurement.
{"title": "HF breaking the last Ge–Si back bond of (*Si)GeCl₃, on Si(111), with one H on each top Si atom", "sort": "cleavage of the last back bond", "process": "chemical etching, by neutral molecules or atoms in a vacuum, with no ions, light or solvent", "equation": "(*Si)GeCl₃ + HF(g) → *SiH + GeCl₃F(g)", "notation": "A star marks an atom that is bound to the rest of the solid, a dot a dangling bond, and (g) one molecule or atom in the gas.", "surface": "Si(111), with one H on each top Si atom. In place of one H, a further Ge atom with Cl, Cl and Cl was bound to the surface.", "molecules": ["HF, hydrogen fluoride"], "series": [{"series": "A molecule breaks one of a surface atom's bonds (the proton's relay: none; the surface: Si(111), with one H on each top Si atom; the site: 1; the bond: to *Si (a back bond); the atom's end groups: Cl₃; the atom's bonds to the solid: 1; the added atom: Ge)", "what_changes": "the etchant", "here": "HF"}, {"series": "A molecule breaks one of a surface atom's bonds (the etchant: HF; the surface: Si(111), with one H on each top Si atom; the site: 1; the bond: to *Si (a back bond); the atom's end groups: Cl₃; the atom's bonds to the solid: 1; the added atom: Ge)", "what_changes": "the proton's relay", "here": "none"}, {"series": "A molecule breaks one of a surface atom's bonds (the etchant: HF; the proton's relay: none; the surface: Si(111), with one H on each top Si atom; the site: 1; the bond: to *Si (a back bond); the atom's bonds to the solid: 1; the added atom: Ge)", "what_changes": "the atom's end groups", "here": "Cl₃"}], "method": {"slab": "The slab was cut from the bulk crystal, with 3 bilayers and an H-capped back. The lowest bilayer and its H are held. For this record DFT relaxed all but the 27 held atoms of the slab's 75 (GeSi₅₄H₁₇Cl₃), in a periodic cell of 11.53 by 11.53 Å at 120° (1.15 nm²) that is 27.5 Å high.", "dft": "Plane-wave PAW DFT, with a cutoff of 570 eV (around which the plane waves fade out), a 2×2 mesh of k-points shifted from Γ by 0.5 and 0.5 of a step, Gaussian smearing of 0.01 eV and a dipole correction. Each gas is one molecule in a box, at the same cutoff. Structures were converged on r²SCAN+rVV10's own forces, to 0.03 eV/Å unless a doubt says otherwise, by our optimiser, in which a learned potential only chooses the next point. Each energy is then a single point with a search for lower electronic states, magnetic ones included. The values in HSE06-D3(BJ), rev-vdW-DF2, RPBE and ωB97M-V are such single points on r²SCAN+rVV10's structures, and not those methods' own minima or saddles. RPBE has no dispersion term, so can put a state that dispersion binds, as it does a large adsorbed molecule, far too high.", "search": "Paths were searched with the potential PET-MAD (PET-MAD-S 1.6, learned from r²SCAN without spin), with D3(BJ) added. From 1 choice of reacting atoms it relaxed 97 poses with the bonds half made, tried to climb from 3 of them to saddles, and drove the bonds from 10 other starts, and found 5 paths, repeats included. 2 of the lowest paths were then tried in DFT. The record gives one that runs downhill from the gas if there is one, and otherwise the lowest, preferring those without side reactions. Each saddle has a negative curvature in DFT, and was followed down on both sides. A lower path, or another reaction altogether, may exist. Any barrier between the gas and the path's start wasn't searched for in DFT. Beside those counts, a second search from 23 new starts, with another learned potential, offered DFT one further path. The path that is given came from it. The lowest product was also sought by a second search, from new starts.", "clusters": "A value “on a cluster” is the slab's in ωB97M-V, plus the named method's less ωB97M-V's on H10Cl3FGeSi4, which is cut from each structure around the reacting atoms, with H on its 9 cut bonds. A gas is its own cluster. Those runs are the DFT code's, all-electron and scalar-relativistic, with the functionals in x2c-TZVPPall with added diffuse functions, and with no counterpoise correction. CCSD(T) is on restricted Hartree–Fock orbitals, with a frozen core and frozen natural orbitals, in x2c-TZVPPall, and MP2 adds the step to x2c-QZVPPall with diffuse functions, without extrapolating. Whatever the cluster leaves out, such as most of a molecule's binding by dispersion, stays the hybrid's. As a test of the cut, the change from r²SCAN+rVV10 to ωB97M-V in the barrier differs by 0.02 eV between cluster and slab, or 1% of that value.", "zero_point_terms": "They are harmonic, from the vibrations of 10 atoms at and around the reacting bonds, with all the others held.", "warnings": "The optimiser's points go through the program's interface for dynamics, which can warn of a trajectory's energy whenever the search jumps to an unrelated structure. A real change of electronic state at a given structure shows against its single point, and is then listed as a doubt."}, "known_errors": ["Where 17 saddles from the same search were set against experiments, mostly for small molecules on silicon and metals, r²SCAN+rVV10's energy from the gas was off by 0.38 eV on average (70% of their mean size), and too low in 16. Against seven measured activation energies of eliminations from silanes, halodisilanes and germanes in the gas, r²SCAN+rVV10 with zero-point terms was off by 0.18 eV on average (8%), and missed our mark on the changes between like reactions (0.28 eV off, or about 100% of their mean size). On those molecules ωB97M-V (7%) and CCSD(T) (5%) met our marks. The highest step of one atom's removal didn't predict the measured activation energies of eight whole etches of Si and SiO₂, and missed our mark. Three of those, all by halogens or their atoms, had a stage for which no path to a stable product was found, and the other five were off by 0.8 eV on average (about 80%).", "In a random 44 steps with a whole barrier, a harder search from another seed moved that by a mean 0.04 eV (3%), and lowered no highest saddle by over 0.05 eV, but in two it found only a barrier 0.3 or 0.5 eV (5 or 48%) higher. Of eight with a partial or stray path, it lowered one by 1.05 eV (75% of those barriers' mean). Of 11 with no barrier, it gave a saddle in one. ", "Energies are electronic ones, extrapolated to no smearing, with no zero-point, thermal or entropy terms and no spin–orbit coupling. They hold for this slab and coverage, and the slab's size wasn't varied for this case."], "reacting_bonds": {"mechanism_searched": "The reacting Ge atom gains F, and the Si atom from which it parts gains H.", "site_and_mechanism": "directly", "bonds_to_form": ["Ge72–F76", "Si46–H77"], "bonds_to_break": ["F76–H77", "Ge72–Si46"]}, "outcome": "One saddle was found on the path.", "values": [{"quantity": "barrier", "definition": "The energy of the saddle less that of the path's start.", "eV": {"r²SCAN+rVV10": 2.27, "CCSD(T) on a cluster": 2.74, "HSE06-D3(BJ)": 2.53, "rev-vdW-DF2": 2.23, "RPBE": 2.32, "ωB97M-V": 2.62}, "agreement": "The slab's 4 methods with dispersion span 0.39 eV, or 17% of r²SCAN+rVV10's value.", "zero_point_term_to_add_eV": {"r²SCAN+rVV10": -0.14}}, {"quantity": "saddle's energy from the gas", "definition": "The energy of the saddle less that of the reactants apart. It's negative where the saddle lies below the gas's level.", "eV": {"r²SCAN+rVV10": 2.0, "CCSD(T) on a cluster": 2.52, "HSE06-D3(BJ)": 2.31, "rev-vdW-DF2": 1.99, "RPBE": 2.27, "ωB97M-V": 2.39}, "agreement": "The slab's 4 methods with dispersion agree on the sign, and span 0.40 eV, or 20% of r²SCAN+rVV10's value. RPBE, without dispersion, has the same sign as r²SCAN+rVV10.", "zero_point_term_to_add_eV": {"r²SCAN+rVV10": -0.09}}, {"quantity": "reverse barrier", "definition": "The energy of the saddle less that of the path's end.", "eV": {"r²SCAN+rVV10": 2.01, "CCSD(T) on a cluster": 2.43, "HSE06-D3(BJ)": 2.02, "rev-vdW-DF2": 1.83, "RPBE": 2.34, "ωB97M-V": 2.33}, "agreement": "The slab's 4 methods with dispersion span 0.50 eV, or 25% of r²SCAN+rVV10's value.", "zero_point_term_to_add_eV": {"r²SCAN+rVV10": -0.11}}, {"quantity": "adsorption energy", "definition": "The energy of the path's start less that of the reactants apart. It's negative where the gas binds, before it reacts. Only places near the reacting sites were searched.", "eV": {"r²SCAN+rVV10": -0.27, "CCSD(T) on a cluster": -0.21, "HSE06-D3(BJ)": -0.22, "rev-vdW-DF2": -0.24, "RPBE": -0.05, "ωB97M-V": -0.24}, "agreement": "The slab's 4 methods with dispersion agree on the sign, and span 0.05 eV, or 19% of r²SCAN+rVV10's value. RPBE, without dispersion, has the same sign as r²SCAN+rVV10.", "zero_point_term_to_add_eV": {"r²SCAN+rVV10": 0.05}}, {"quantity": "reaction energy", "definition": "The energy of the products apart less that of the reactants apart. It's negative where the step releases energy. The surface after was relaxed from this path's end, and may not be in its lowest form.", "eV": {"r²SCAN+rVV10": 0.24, "CCSD(T) on a cluster": 0.38, "HSE06-D3(BJ)": 0.63, "rev-vdW-DF2": 0.4, "RPBE": -0.23, "ωB97M-V": 0.35}, "agreement": "The slab's 4 methods with dispersion agree on the sign, and span 0.39 eV, or 162% of r²SCAN+rVV10's value. RPBE, without dispersion, has the opposite sign to r²SCAN+rVV10.", "zero_point_term_to_add_eV": {"r²SCAN+rVV10": 0.0}}, {"quantity": "reaction energy before anything leaves", "definition": "The energy of the path's end less that of the reactants apart.", "eV": {"r²SCAN+rVV10": -0.01, "CCSD(T) on a cluster": 0.09, "HSE06-D3(BJ)": 0.28, "rev-vdW-DF2": 0.15, "RPBE": -0.07, "ωB97M-V": 0.05}, "agreement": "The slab's 4 methods with dispersion lie on both sides of zero, and span 0.29 eV.", "zero_point_term_to_add_eV": {"r²SCAN+rVV10": 0.01}}, {"quantity": "desorption energy of what leaves", "definition": "The energy of the products apart less that of the path's end. It includes the surface's relaxation afterwards, and no barrier to it was searched for.", "eV": {"r²SCAN+rVV10": 0.24, "CCSD(T) on a cluster": 0.29, "HSE06-D3(BJ)": 0.35, "rev-vdW-DF2": 0.24, "RPBE": -0.16, "ωB97M-V": 0.3}, "agreement": "The slab's 4 methods with dispersion agree on the sign, and span 0.11 eV, or 46% of r²SCAN+rVV10's value. RPBE, without dispersion, has the opposite sign to r²SCAN+rVV10.", "zero_point_term_to_add_eV": {"r²SCAN+rVV10": -0.01}}], "rate_constants": {"about": "log₁₀ of rates in s⁻¹ over one saddle at one site, by harmonic transition-state theory. Each takes its method's energies, and r²SCAN+rVV10's quantum vibrations of the atoms that the zero-point terms cover, with those under 50 cm⁻¹ raised to that. The spread is that of the methods with dispersion. It isn't the whole error, since tunnelling, other paths, anharmonic motion and the other atoms' entropy are left out. None is given where a barrier is too low for the theory, or from a molecule that the method binds by under 3kT. They haven't been checked against measurements, and aren't rates of growth or etching.", "tables": [{"of": "From the gas over the saddle. It's for a free site and an ideal gas at 1 Torr, and holds while adsorbed molecules mostly desorb again. None is given where they would mostly fill the site.", "rates": [{"celsius": 25, "log10_per_second": {"r²SCAN+rVV10": -29.3, "CCSD(T) on a cluster": -38.1, "HSE06-D3(BJ)": -34.4, "rev-vdW-DF2": -29.1, "RPBE": -33.9, "ωB97M-V": -35.8}, "spread_in_decades": 9.0}, {"celsius": 250, "log10_per_second": {"r²SCAN+rVV10": -15.5, "CCSD(T) on a cluster": -20.5, "HSE06-D3(BJ)": -18.5, "rev-vdW-DF2": -15.4, "RPBE": -18.1, "ωB97M-V": -19.2}, "spread_in_decades": 5.1}, {"celsius": 600, "log10_per_second": {"r²SCAN+rVV10": -8.1, "CCSD(T) on a cluster": -11.1, "HSE06-D3(BJ)": -9.8, "rev-vdW-DF2": -8.0, "RPBE": -9.6, "ωB97M-V": -10.3}, "spread_in_decades": 3.1}]}, {"of": "From the path's start over the saddle. The molecule can desorb instead, so this doesn't rank gases by how readily they react.", "rates": [{"celsius": 25, "log10_per_second": {"r²SCAN+rVV10": -24.3, "CCSD(T) on a cluster": -32.1, "HSE06-D3(BJ)": -28.7, "rev-vdW-DF2": -23.6, "RPBE": null, "ωB97M-V": -30.2}, "spread_in_decades": 8.5}, {"celsius": 250, "log10_per_second": {"r²SCAN+rVV10": -8.9, "CCSD(T) on a cluster": -13.4, "HSE06-D3(BJ)": -11.4, "rev-vdW-DF2": -8.5, "RPBE": null, "ωB97M-V": -12.3}, "spread_in_decades": 4.9}]}, {"of": "Backwards from the path's end over the saddle. The molecule can desorb instead, so this doesn't rank gases by how readily they react.", "rates": [{"celsius": 25, "log10_per_second": {"r²SCAN+rVV10": -19.7, "CCSD(T) on a cluster": -26.8, "HSE06-D3(BJ)": -19.9, "rev-vdW-DF2": -16.7, "RPBE": null, "ωB97M-V": -25.1}, "spread_in_decades": 10.1}, {"celsius": 250, "log10_per_second": {"r²SCAN+rVV10": -5.7, "CCSD(T) on a cluster": -9.8, "HSE06-D3(BJ)": -5.8, "rev-vdW-DF2": -4.0, "RPBE": null, "ωB97M-V": -8.8}, "spread_in_decades": 5.8}, {"celsius": 600, "log10_per_second": {"r²SCAN+rVV10": 1.8, "CCSD(T) on a cluster": -0.6, "HSE06-D3(BJ)": 1.7, "rev-vdW-DF2": 2.8, "RPBE": null, "ωB97M-V": -0.1}, "spread_in_decades": 3.4}]}]}, "notes": ["A separate search over sites and conformers found no product of this equation alone that lies more than 0.05 eV below this path's."], "states": {"about": "All of these are r²SCAN+rVV10's, unless a key names another method. An atom's number is its place in the cell, and a bonded neighbour is any atom within about 1.3 times the sum of the covalent radii, which at a saddle can be a mere contact. Energies count from the surface before the step, with any arriving gas far away. An imaginary wavenumber is from DFT's curvature along a direction that the optimiser's model gave, so its size is a lower limit. Stiff vibrations are the harmonic ones above 1300 cm⁻¹, of the atoms around the reacting bonds alone. Bader's charges are left out where their basins were doubtful, and on a slab with covalent bonds between like atoms, where their signs can mislead. Löwdin's are on another scale, and are too positive by the electrons that their orbitals miss, as their mean shows. A slab's gap and edges are those of the whole thin slab at its k-points, surface states and underside included, so they aren't the material's own. Those points omit Γ, so they can overstate even the slab's gap, and serve only to compare states. Where a molecule has no bound empty level, its LUMO is a state of its box. The dipole is the whole cell's, and is positive where its positive end is on top.", "in_order": [{"state": "the surface before the step", "is": "a minimum", "lengths_Å": {"Ge72–Si46": 2.4}, "bonded_neighbours_Å": {"Si46": "Si43 2.35, Si45 2.35, Si37 2.35, Ge72 2.40", "Ge72": "Cl74 2.16, Cl75 2.16, Cl73 2.16, Si46 2.40"}, "loewdin_charges_e": {"Si46": 0.04, "Ge72": 0.77, "mean of all atoms": 0.04}, "gap_eV": {"r²SCAN+rVV10": 1.42, "HSE06-D3(BJ)": 1.85}, "band_edges_from_the_vacuum_eV": {"r²SCAN+rVV10": {"highest_filled": -5.72, "lowest_empty": -4.3}, "HSE06-D3(BJ)": {"highest_filled": -5.97, "lowest_empty": -4.12}}, "dipole_e_Å": -0.43}, {"state": "the arriving gas", "is": "a molecule of HF", "lengths_Å": {"F76–H77": 0.92}, "stiff_vibrations_per_cm": [4095], "bonded_neighbours_Å": {"F76": "H77 0.92", "H77": "F76 0.92"}, "loewdin_charges_e": {"F76": -0.46, "H77": 0.53, "mean of all atoms": 0.04}, "homo_lumo_gap_eV": {"r²SCAN+rVV10": 9.73, "HSE06-D3(BJ)": 10.74}}, {"state": "the path's start", "is": "a minimum", "energy_eV": -0.27, "lengths_Å": {"Ge72–F76": 4.04, "Si46–H77": 4.61, "F76–H77": 0.93, "Ge72–Si46": 2.4}, "stiff_vibrations_per_cm": [3850], "bonded_neighbours_Å": {"Si46": "Si37 2.35, Si45 2.35, Si43 2.35, Ge72 2.40", "Ge72": "Cl73 2.15, Cl75 2.15, Cl74 2.19, Si46 2.40", "F76": "H77 0.93", "H77": "F76 0.93"}, "loewdin_charges_e": {"Si46": 0.04, "Ge72": 0.76, "F76": -0.47, "H77": 0.48, "mean of all atoms": 0.04}, "gap_eV": {"r²SCAN+rVV10": 1.42, "HSE06-D3(BJ)": 1.84}, "dipole_e_Å": -0.43}, {"state": "the saddle", "is": "a saddle", "energy_eV": 2.0, "lengths_Å": {"Ge72–F76": 1.97, "Si46–H77": 1.72, "F76–H77": 1.34, "Ge72–Si46": 2.82}, "angles_deg": {"H77–F76–Ge72": 65, "Si46–Ge72–F76": 77, "F76–H77–Si46": 178, "Ge72–Si46–H77": 40}, "imaginary_wavenumber_per_cm": 958, "bonded_neighbours_Å": {"Si46": "H77 1.72, Si45 2.35, Si43 2.35, Si37 2.38, Ge72 2.82", "Ge72": "H77 1.86, F76 1.97, Cl74 2.14, Cl75 2.14, Cl73 2.21, Si46 2.82", "F76": "Ge72 1.97", "H77": "Si46 1.72, Ge72 1.86"}, "loewdin_charges_e": {"Si46": 0.06, "Ge72": 1.02, "F76": -0.48, "H77": 0.19, "mean of all atoms": 0.04}, "gap_eV": {"r²SCAN+rVV10": 1.39, "HSE06-D3(BJ)": 1.83}, "dipole_e_Å": -0.49}, {"state": "the path's end", "is": "a minimum", "energy_eV": -0.01, "lengths_Å": {"Ge72–F76": 1.71, "Si46–H77": 1.49, "F76–H77": 2.78, "Ge72–Si46": 4.38}, "stiff_vibrations_per_cm": [2180], "bonded_neighbours_Å": {"Si46": "H77 1.49, Si43 2.34, Si37 2.34, Si45 2.35", "Ge72": "F76 1.71, Cl75 2.10, Cl73 2.11, Cl74 2.11", "F76": "Ge72 1.71", "H77": "Si46 1.49"}, "loewdin_charges_e": {"Si46": 0.16, "Ge72": 1.28, "F76": -0.46, "H77": -0.08, "mean of all atoms": 0.04}, "gap_eV": {"r²SCAN+rVV10": 1.42, "HSE06-D3(BJ)": 1.85}, "dipole_e_Å": 0.12}, {"state": "the surface after the step", "is": "a minimum", "lengths_Å": {"Si46–H77": 1.5}, "stiff_vibrations_per_cm": [2145], "bonded_neighbours_Å": {"Si46": "H77 1.50, Si37 2.35, Si45 2.35, Si43 2.35", "H77": "Si46 1.50"}, "loewdin_charges_e": {"Si46": 0.15, "H77": -0.05, "mean of all atoms": 0.04}, "gap_eV": {"r²SCAN+rVV10": 1.42, "HSE06-D3(BJ)": 1.85}, "band_edges_from_the_vacuum_eV": {"r²SCAN+rVV10": {"highest_filled": -5.04, "lowest_empty": -3.62}, "HSE06-D3(BJ)": {"highest_filled": -5.27, "lowest_empty": -3.43}}, "dipole_e_Å": 0.0}, {"state": "the leaving gas", "is": "a molecule of GeCl₃F", "lengths_Å": {"Ge72–F76": 1.71}, "bonded_neighbours_Å": {"Ge72": "F76 1.71, Cl74 2.10, Cl73 2.10, Cl75 2.10", "F76": "Ge72 1.71"}, "loewdin_charges_e": {"Ge72": 1.31, "F76": -0.46, "mean of all atoms": 0.06}, "homo_lumo_gap_eV": {"r²SCAN+rVV10": 5.62, "HSE06-D3(BJ)": 6.67}}]}, "structures": {"about": "Positions in Å of the reacting groups and the atoms that hold them, with the vacuum along +z. The minima and saddles are r²SCAN+rVV10's. The slab is periodic in its plane, so two bonded atoms may be printed a cell apart.", "the path's start": "Si37 5.80 5.57 13.80; Si43 1.90 5.57 13.79; Si45 3.84 2.19 13.79; Si46 3.85 4.44 14.47; Ge72 3.83 4.48 16.87; Cl73 2.22 3.39 17.78; Cl74 5.63 3.63 17.78; Cl75 3.75 6.45 17.73; F76 7.33 6.35 17.63; H77 6.79 5.61 17.82", "the saddle": "Si37 5.79 5.56 13.75; Si43 1.90 5.57 13.83; Si45 3.85 2.19 13.83; Si46 3.84 4.44 14.52; Ge72 3.83 4.43 17.35; Cl73 1.93 3.33 17.21; Cl74 4.97 2.98 18.43; Cl75 3.15 6.14 18.43; F76 5.49 5.39 16.91; H77 4.78 4.98 15.85", "the path's end": "Si37 5.77 5.55 13.77; Si43 1.92 5.55 13.75; Si45 3.85 2.22 13.78; Si46 3.84 4.44 14.51; Ge72 4.83 3.88 18.74; Cl73 2.95 2.97 18.53; Cl74 5.74 3.32 20.56; Cl75 4.73 5.98 18.56; F76 5.84 3.30 17.49; H77 3.80 4.47 16.00"}, "run_times": ["relaxations with the learned potential PET-MAD and D3(BJ) (75 atoms): 26 s on 8 vCPUs (AMD EPYC).", "r²SCAN+rVV10 relaxation, with the learned potential PET-MAD choosing the steps, 11 runs (72 to 77 atoms): 29 to 181 s each on 16 vCPUs (AMD EPYC, Intel Xeon).", "r²SCAN+rVV10 single point, with a search for lower electronic states, 14 runs (72 to 77 atoms): 46 to 155 s each on 16 vCPUs (AMD EPYC, AMD EPYC 9755, Intel Xeon, Intel Xeon 6975P-C).", "search for the step's paths with the learned potential PET-MAD and D3(BJ) (77 atoms): 361 s on 16 vCPUs (AMD EPYC).", "starts for a second search with the learned potential PET-MAD and D3(BJ) (77 atoms): 111 s on 8 vCPUs (AMD EPYC).", "searches for saddles and their ends with a learned potential, and not DFT (77 atoms): 46 s on one shared H100.", "single points on a second search's paths with the learned potential PET-MAD and D3(BJ) (77 atoms): 40 s on 4 vCPUs (Intel Xeon).", "r²SCAN+rVV10 relaxation of a molecule in the DFT code, with the learned potential PET-MAD choosing the steps, 3 runs (2 to 5 atoms): 11 to 31 s each on 8 vCPUs (AMD EPYC, AMD EPYC 9755, Intel Xeon).", "r²SCAN+rVV10 single point of a molecule in the DFT code, with a search for lower electronic states, 3 runs (2 to 5 atoms): 17 to 60 s each on 8 vCPUs (AMD EPYC, AMD EPYC 9755).", "r²SCAN+rVV10 search for saddles and their ends in the DFT code, with the learned potential PET-MAD choosing the steps (77 atoms): 1,059 s on 16 vCPUs (AMD EPYC 9755).", "search for the lowest product with the learned potential PET-MAD and D3(BJ) (77 atoms): 120 s on 16 vCPUs (AMD EPYC).", "first guesses at the step's saddles with the learned potential PET-MAD and D3(BJ) (77 atoms): 167 s on 16 vCPUs (Intel Xeon).", "relaxations with a learned potential, and not DFT (72 atoms): 9 s on one shared H100.", "checks of the proposed structures with the learned potential PET-MAD and D3(BJ) (77 atoms): 22 s on 8 vCPUs (AMD EPYC).", "rev-vdW-DF2 single point of a molecule in the DFT code, with a search for lower electronic states, 2 runs (2 to 5 atoms): 9 to 48 s each on 8 vCPUs (AMD EPYC, AMD EPYC 9755).", "RPBE single point of a molecule in the DFT code, with a search for lower electronic states, 2 runs (2 to 5 atoms): 6 to 27 s each on 8 vCPUs (AMD EPYC, AMD EPYC 9755).", "HSE06-D3(BJ) single point of a molecule in the DFT code, with a search for lower electronic states, 2 runs (2 to 5 atoms): 12 to 39 s each on 8 vCPUs (AMD EPYC, AMD EPYC 9755).", "ωB97M-V single point of a molecule in the DFT code, with a search for lower electronic states, 2 runs (2 to 5 atoms): 30 to 91 s each on 8 vCPUs (AMD EPYC, AMD EPYC 9755).", "rev-vdW-DF2 single point, with a search for lower electronic states (75 atoms): 67 s on 16 vCPUs (Intel Xeon).", "RPBE single point, with a search for lower electronic states (75 atoms): 45 s on 16 vCPUs (AMD EPYC).", "HSE06-D3(BJ) single point, with a search for lower electronic states (75 atoms): 647 s on 16 vCPUs (AMD EPYC 9755).", "ωB97M-V single point, with a search for lower electronic states (75 atoms): 1,383 s on 16 vCPUs (AMD EPYC).", "rev-vdW-DF2 single points on 4 structures in the DFT code, with a search for lower electronic states (77 atoms): 231 s on 16 vCPUs (AMD EPYC).", "RPBE single points on 4 structures in the DFT code, with a search for lower electronic states (77 atoms): 248 s on 16 vCPUs (AMD EPYC 9755).", "HSE06-D3(BJ) single points on 4 structures in the DFT code, with a search for lower electronic states (77 atoms): 1,460 s on 16 vCPUs (AMD EPYC).", "ωB97M-V single points on 4 structures in the DFT code, with a search for lower electronic states (77 atoms): 9,993 s on 16 vCPUs (Intel Xeon 6975P-C).", "r²SCAN+rVV10 force constants by finite differences in the DFT code, 5 runs (72 to 77 atoms): 516 to 719 s each on 16 vCPUs (AMD EPYC, AMD EPYC 9755, Intel Xeon, Intel Xeon 6975P-C).", "r²SCAN+rVV10 force constants by finite differences in the DFT code, 2 runs (2 to 5 atoms): 25 to 177 s each on 8 vCPUs (AMD EPYC, AMD EPYC 9755).", "single points of a molecule or a capped cluster in HSE06-D3(BJ), ωB97M-V, r²SCAN+rVV10, in a triple-zeta basis, in the DFT code, 7 runs (2 to 19 atoms): 3 to 20 s each on 8 vCPUs (AMD EPYC).", "CCSD(T) of a molecule or a capped cluster in a triple-zeta basis, with MP2 in a quadruple-zeta one, in the DFT code, 2 runs (5 to 17 atoms): 42 to 84 s each on 16 vCPUs (Intel Xeon).", "CCSD(T) of a molecule or a capped cluster in a triple-zeta basis, with MP2 in a quadruple-zeta one, in the DFT code, 2 runs (2 to 14 atoms): 4 to 35 s each on 8 vCPUs (AMD EPYC).", "CCSD(T) of a molecule or a capped cluster in a triple-zeta basis, with MP2 in a quadruple-zeta one, in the DFT code, 3 runs (19 atoms): 78 to 99 s each on 32 vCPUs (AMD EPYC 9755, Intel Xeon)."]}